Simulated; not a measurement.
{"formula": "AgSb3", "space_group": "R-3m", "property": "Mössbauer parameters", "of": {"nucleus": "121Sb"}, "method": {"name": "r²SCAN+rVV10", "program": "dft", "known_error": "In our tests its isomer shifts missed 16 measured ones by 0.5 mm/s on average, and its quadrupole couplings missed 83 measured ones of various elements, three of them Sb's, by 10% in the median."}, "notes": ["The parameters are for atoms at rest. Velocities are for the γ ray of 37.13 keV. The coupling is eQVzz, for the ground level's tabulated quadrupole moment Q of −543 mb (Stone, IAEA, INDC(NDS)-0833, 2021). A site's number counts its element's sites in the structure's order.", "The isomer shift is against InSb, from the density at the nucleus by a straight line that is fitted to the measured shifts of 16 sites. In our tests that line put InSb itself at +0.47 mm/s, and not at zero. How well it ranks similar crystals hasn't been tested.", "Spin–orbit coupling is left out, which can move the gradients at and beside Sb. In our tests it moved some heavy elements' by next to nothing, and Bi's in Bi₂Se₃ by over half."], "structure": {"cell": {"a": 4.196, "c": 20.374}, "sites": [["Ag", "3a", 0, 0, 0], ["Sb", "3b", 0, 0, 0.5], ["Sb", "6c", 0, 0, 0.2576]], "relaxed_in": "r²SCAN+rVV10", "starting_structure": "a calculated one from the Alexandria database"}, "values": {"sites": {"Sb1": {"isomer_shift_mm_per_s": -2.55, "quadrupole_coupling_mm_per_s": -0.7, "Vzz_1e21_V_per_m2": 1.6, "asymmetry": 0, "Vzz_axis": "along c"}, "Sb2": {"isomer_shift_mm_per_s": -2.11, "quadrupole_coupling_mm_per_s": -0.81, "Vzz_1e21_V_per_m2": 1.85, "asymmetry": 0, "Vzz_axis": "along c"}}, "mean_isomer_shift_mm_per_s": -2.26}, "ground_state": {"method": "r²SCAN+rVV10", "program": "dft", "energy_above_hull_meV_per_atom": 110, "magnetic_order": "none"}, "notes_on_the_results": {"notes": ["By Löwdin's projections, Sb1's valence shell holds 1.77 s and 3.08 p electrons, of which the p orbital along the axis of Vzz holds 1.01 electrons, and the two across it 1.04 each on average; Sb2's valence shell holds 1.80 s and 3.42 p electrons, of which the p orbital along the axis of Vzz holds 1.12 electrons, and the two across it 1.15 each on average. These counts move charge from anions to cations, so they compare only between sites with like neighbours, and to about 0.03 electron. In our tests an imbalance of under 0.2 electron followed the gradient poorly. In a few test crystals an s electron was worth about −19 mm/s of shift, and a p electron +1."]}, "run_times": {"this_property": ["r²SCAN+rVV10 single point with electric field gradients, 2 runs (4 atoms): 11 s (4,000 k-points) and 19 s (10,976 k-points) on 16 vCPUs (AMD EPYC).", "r²SCAN+rVV10 single point (4 atoms, 2,048 k-points): 25 s on 4 vCPUs (AMD EPYC).", "Together these used 9.7 vCPU-minutes."]}}